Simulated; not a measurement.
{"formula": "C26H16N6", "space_group": "P-1", "property": "band gap under pressure", "method": {"name": "r²SCAN+rVV10, from cells of slightly less and more volume with the shape and atoms relaxed, at 0 K", "program": "dft", "known_error": "In our tests of r²SCAN on nine mostly stiff crystals without moments, the gap's dE/d ln V was on average 1.0 eV from the measured one and its dE/dP 7 meV per GPa, though a soft crystal's error per GPa can be many times that."}, "notes": ["Its molecules, chains or layers are only weakly bound to one another, so the modulus, and any slope per GPa, is rough.", "The remaining notes are on the crystal's structure and ground state.", "In a crystal of molecules, the gap in r²SCAN+rVV10 was typically 35 to 45% narrower than by G₀W₀ in our tests."], "caution": "Some of these results are doubtful; see the notes after them.", "structure": {"cell": {"a": 7.33, "b": 7.395, "c": 10.785, "alpha": 105, "beta": 92.47, "gamma": 115.29}, "sites": [["C", "2i", 0.0291, 0.2154, 0.1231], ["C", "2i", 0.0693, 0.9566, 0.7113], ["C", "2i", 0.0728, 0.5954, 0.4048], ["C", "2i", 0.0809, 0.1514, 0.2241], ["C", "2i", 0.137, 0.4978, 0.5948], ["C", "2i", 0.1477, 0.6903, 0.3067], ["C", "2i", 0.1743, 0.8279, 0.9118], ["C", "2i", 0.1849, 0.3274, 0.0468], ["C", "2i", 0.21, 0.5939, 0.4999], ["C", "2i", 0.272, 1.0015, 0.7473], ["C", "2i", 0.324, 0.936, 0.8474], ["C", "2i", 0.3948, 0.4066, 0.1088], ["C", "2i", 0.4245, 0.6939, 0.5006], ["H", "2i", 0.027, 1.0054, 0.6328], ["H", "2i", 0.1629, 0.223, 0.9486], ["H", "2i", 0.1656, 0.4603, 0.0335], ["H", "2i", 0.2148, 0.7775, 0.99], ["H", "2i", 0.2382, 0.1837, 0.2525], ["H", "2i", 0.2417, 0.4973, 0.6687], ["H", "2i", 0.3888, 0.0872, 0.6979], ["H", "2i", 0.4813, 0.9678, 0.874], ["N", "2i", 0.2093, 0.7665, 0.2266], ["N", "2i", 0.4011, 0.2227, 0.4986], ["N", "2i", 0.4396, 0.5316, 0.8394]], "relaxed_in": "r²SCAN+rVV10", "starting_structure": "a measured one from the Crystallography Open Database"}, "values": {"gap_slope_with_pressure_meV_per_GPa": -48.7, "gap_slope_with_log_volume_eV": 0.56, "least_direct_gap_slope_with_log_volume_eV": 0.4, "hydrostatic_bulk_modulus_GPa": 11.4}, "ground_state": {"method": "r²SCAN+rVV10", "program": "dft", "energy_above_hull_meV_per_atom": 300, "band_gap_eV": 2.09, "magnetic_order": "none"}, "notes_on_the_results": {"notes": ["With 2% less and more volume (steps of 0.02 in ln V), and the shape and atoms relaxed, the pressure changes by +0.25 and −0.21 GPa, which is a bulk modulus of 11.4 GPa. Each 1% of volume changes a by 0.44%, b by 0.49% and c by 0.23%, and the angles too.", "The r²SCAN+rVV10 gap changes by −11 meV when squeezed and by +11 meV when stretched, so dE/d ln V is 0.56 eV and dE/dP is −48.7 meV per GPa.", "The least direct gap changes by −8 meV when squeezed and by +8 meV when stretched, so its dE/d ln V is 0.40 eV and its dE/dP is −35.1 meV per GPa.", "A slope of under 1 eV in the volume is within the method's error, so even its sign is unsure.", "The remaining notes are on the crystal's structure and ground state.", "Its volume ends 9% smaller than in the measured structure from which it began. The calculation leaves out thermal and zero-point expansion."]}, "run_times": {"this_property": ["r²SCAN+rVV10 relaxation in a fixed cell, 11 runs (48 atoms, 90 k-points): from 18 s (4 steps) to 2.8 min (8 steps) on 16 vCPUs, summing to 14 min.", "r²SCAN+rVV10 single point with band energies, 3 runs (48 atoms, bands at 54 k-points): from 8 s (24 k-points) to 20 s (18 k-points) on 16 vCPUs, summing to 44 s.", "Together these used 3.9 vCPU-hours."]}}